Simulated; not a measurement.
{"formula": "NiPdV2O8", "space_group": "P-3m1", "property": "electronic permittivity and Born charges", "method": {"name": "HSE06 perturbation theory, with the ions held, on the structure from r²SCAN+U (U = 2.4 eV on Ni and 1 eV on V), in its magnetic order", "program": "dft", "known_error": "In our tests of HSE06 on 15 magnetic insulators, beside four in which it gave no value or didn't finish, the electronic permittivity was typically 6% from the measured one, and no crystal's mean error was much over 10%, except in two compounds of Eu, whose values were 20 and 51% too high."}, "notes": ["The indices and the reflectance, at normal incidence, hold well below the gap and above the vibrations, and the polarisability is by Clausius and Mossotti's relation. A single permittivity is a mean over directions, and the single index and the reflectance follow from the mean electronic permittivity. The principal indices are listed lowest first, and the birefringence is their spread.", "Tensors have x along a and y in the plane of a and b, and a Born tensor is that of the atom at its site's listed position, with a row for each direction of the field. An element's sites are numbered in the structure's order.", "The structure's stability wasn't tested in HSE06.", "The remaining notes are on the crystal's structure and ground state.", "In our tests on oxides of divalent Mn or Ni, the gap in r²SCAN with a U was mostly too narrow, by up to 1.8 eV.", "r²SCAN+U can choose the wrong magnetic order, or give one to a crystal that really has none."], "caution": "The crystal's structure or ground state is in some doubt; see the notes after the results.", "structure": {"cell": {"a": 5.577, "c": 5.512}, "sites": [["Ni", "1a", 0, 0, 0], ["Pd", "1b", 0, 0, 0.5], ["V", "2d", "1/3", "2/3", 0.1947], ["O", "2d", "1/3", "2/3", 0.9075], ["O", "6i", 0.154, 0.846, 0.2631]], "relaxed_in": "r²SCAN+U (U = 2.4 eV on Ni and 1 eV on V)", "starting_structure": "a calculated one from the Alexandria database"}, "values": {"electronic_permittivity": 5.59, "refractive_index": 2.36, "principal_refractive_indices": [2.191, 2.445, 2.445], "birefringence": 0.253, "reflectance_below_the_gap": 0.164, "electronic_polarisability_Å3_per_formula_unit": 21.4, "electronic_permittivity_tensor": [[5.98, 0, 0], [0, 5.98, 0], [0, 0, 4.8]], "born_charges_e": [{"site": "Ni", "mean": 2.25, "tensor": [[1.98, 0, 0], [0, 1.98, 0], [0, 0, 2.77]]}, {"site": "Pd", "mean": 4.72, "tensor": [[5.06, 0, 0], [0, 5.06, 0], [0, 0, 4.03]]}, {"site": "V", "mean": 5.18, "tensor": [[6.45, 0, 0], [0, 6.45, 0], [0, 0, 2.63]]}, {"site": "O1", "mean": -1.29, "tensor": [[-0.81, 0, 0], [0, -0.81, 0], [0, 0, -2.27]]}, {"site": "O2", "mean": -2.45, "tensor": [[-4.2, 1.99, 0.98], [1.99, -1.9, -0.57], [1.01, -0.58, -1.25]]}]}, "ground_state": {"method": "r²SCAN+U", "program": "dft", "energy_above_hull_meV_per_atom": 133, "magnetic_order": "ferromagnetic", "kind_of_order_is_decided_in_this_method": false}, "notes_on_the_results": {"notes": ["The remaining notes are on the crystal's structure and ground state.", "The magnetic order is undecided, since the lowest states are too close to rank with confidence.", "The gap depends on the order: in r²SCAN+U and on the same k-points, another state, with opposed spins and no net moment, has a gap that is 0.08 eV wider."]}, "run_times": {"this_property": ["HSE06 single point (12 atoms, 48 k-points, spin-polarised): 42 s on 16 vCPUs (Intel Xeon).", "HSE06 DFPT permittivity and Born charges with their ground state (12 atoms, 48 k-points, further k-points of its own for the field's response, spin-polarised): 3.9 min on 32 vCPUs (Intel Xeon).", "Together these used 2.3 vCPU-hours."]}}